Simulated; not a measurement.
{"title": "PH₃(g) → PH₂* + H*, at the two atoms of one dimer (bare Ge and bare Ge) on Si(001)-2×1, with its top two layers of Ge", "sort": "dissociative adsorption", "process": "epitaxy on Si from the vapour, or its doping, pretreatment or contamination", "equation": "PH₃(g) → PH₂* + H*", "surface": "Si(001)-2×1, with its top two layers of Ge: rows of dimers, eight to a cell. It is clean. The site is the two atoms of one dimer (Ge and Ge), which are bare. In the equation, * marks a group on the surface.", "molecules": ["phosphine"], "series": [{"series": "dissociative adsorption, as the top layers change (reaction: PH₃(g) → PH₂* + H*; crystal: Si; face: (001)-2×1; cover of the other sites: none; site: the two atoms of one dimer)", "what_changes": "the top layers", "here": "with its top two layers of Ge, at the two atoms of one dimer (bare Ge and bare Ge)"}, {"series": "dissociative adsorption, as the reaction changes (crystal: Si; face: (001)-2×1; cover of the other sites: none; top layers: with its top two layers of Ge; at the two atoms of one dimer (bare Ge and bare Ge))", "what_changes": "the reaction", "here": "PH₃(g) → PH₂* + H*"}], "method": {"slab": "The slab has 7 atomic layers, and was built at the bulk's r²SCAN+rVV10 lattice constants. Its lowest two layers are held, as is the underside's ending of H. The top's reconstruction and cover were chosen, and weren't tested against others. For this record DFT relaxed all but the 64 held atoms of the slab's 144 (Ge₃₂Si₈₀H₃₂), in a periodic cell of 15.37 by 15.37 Å at 90° (2.36 nm²) that is 25 Å high.", "dft": "Plane-wave PAW DFT in our DFT code, with a cutoff of 510 eV (around which the plane waves fade out), the single k-point (0.25, 0.25), Gaussian smearing of 0.02 eV and a dipole correction. Each gas is one molecule in a box, at the same cutoff. Structures were converged on r²SCAN+rVV10's own forces, to 0.03 eV/Å unless a doubt says otherwise, by our optimiser, in which a learned potential only chooses the next point. Each energy is then a single point with a search for lower electronic states, magnetic ones included. The values in HSE06-D3(BJ), rev-vdW-DF2 and RPBE are such single points on r²SCAN+rVV10's structures, and not those methods' own minima or saddles. RPBE has no dispersion term, so can put a state that dispersion binds, as it does a large adsorbed molecule, far too high.", "search": "Paths were searched with the potential PET-MAD (PET-MAD-S 1.6, learned from r²SCAN without spin), with D3(BJ) added. From 2 choices of reacting atoms it relaxed 213 poses with the bonds half made, tried to climb from 23 of them to saddles, and drove the bonds from 20 other starts, and found 41 paths, repeats included. Some of those tries were on this slab with its other bare atoms of group IV capped by H, since the potential can let them catch the fragments. A saddle from there was only a first guess on the bare slab. 3 of the lowest paths were then tried in DFT. The record gives one that runs downhill from the gas if there is one, and otherwise the lowest, preferring those without side reactions. Each saddle has a negative curvature in DFT, and was followed down on both sides. A lower path, or another reaction altogether, may exist. Any barrier between the gas and the path's start wasn't searched for in DFT.", "zero_point_terms": "They are harmonic, from the vibrations of 10 atoms at and around the reacting bonds, with all the others held. Each is for r²SCAN+rVV10's own states, and needn't suit a method whose value is between others.", "warnings": "The optimiser's points go through the program's interface for dynamics, which can warn of a trajectory's energy whenever the search jumps to an unrelated structure. A real change of electronic state at a given structure shows against its single point, and is then listed as a doubt."}, "known_errors": ["This sort of step missed our check against measurements. Against 3 measured activation energies of hydrides' and HCl's sticking on Si(001) and Ge(001), with zero-point terms added and the lowest of our mechanisms for each, r²SCAN+rVV10 was off by 0.33 eV on average (98% of their mean size), and too low in each. On the same structures the error was 0.26 eV (77%) in HSE06-D3(BJ), 0.21 eV (62%) in rev-vdW-DF2, 0.19 eV (57%) in RPBE. An apparent activation energy of sticking is only a rough measure of the saddle's energy from the gas.", "In 94 random steps of this kind, a second search with two to four times the tries found a path more than 0.1 eV lower, or one with no barrier, in 6, where barriers averaged 1.0 eV. Six slower ones hadn't ended, and neither search can find a mechanism that wasn't among its routes.", "On our structures, mostly of non-metals, VASP's single points repeated 133 of r²SCAN+rVV10's barriers to 0.008 eV on average (1% of their mean size), and 159 reaction energies to 0.012 eV (1%). A finer k-mesh moved such values by under 0.01 eV on average (under 1%), and by 0.17 eV at most.", "Energies are electronic ones, extrapolated to no smearing, with no zero-point, thermal or entropy terms and no spin–orbit coupling. They hold for this slab and coverage, and the slab's size wasn't varied for this case."], "reacting_bonds": {"site_and_mechanism": "PH₂ goes to a surface Ge atom and H to the other", "bonds_to_form": ["P145–Ge11", "H146–Ge12"], "bonds_to_break": ["P145–H146"]}, "outcome": "One saddle was found on the path.", "values": [{"quantity": "barrier", "definition": "The energy of the saddle less that of the path's start.", "eV": {"r²SCAN+rVV10": 0.96, "HSE06-D3(BJ)": 1.09, "rev-vdW-DF2": 0.98, "RPBE": 0.95}, "agreement": "The slab's 3 methods with dispersion span 0.13 eV, or 14% of r²SCAN+rVV10's value.", "zero_point_term_to_add_eV": {"r²SCAN+rVV10": -0.11}}, {"quantity": "saddle's energy from the gas", "definition": "The energy of the saddle less that of the reactants apart. It's negative where the saddle lies below the gas's level.", "eV": {"r²SCAN+rVV10": -0.11, "HSE06-D3(BJ)": -0.09, "rev-vdW-DF2": 0.13, "RPBE": 0.57}, "agreement": "The slab's 3 methods with dispersion disagree on the sign, and span 0.24 eV, or 218% of r²SCAN+rVV10's value. RPBE, without dispersion, has the opposite sign to r²SCAN+rVV10.", "zero_point_term_to_add_eV": {"r²SCAN+rVV10": -0.02}}, {"quantity": "reverse barrier", "definition": "The energy of the saddle less that of the path's end.", "eV": {"r²SCAN+rVV10": 1.44, "HSE06-D3(BJ)": 1.51, "rev-vdW-DF2": 1.31, "RPBE": 1.34}, "agreement": "The slab's 3 methods with dispersion span 0.20 eV, or 14% of r²SCAN+rVV10's value.", "zero_point_term_to_add_eV": {"r²SCAN+rVV10": -0.06}}, {"quantity": "adsorption energy", "definition": "The energy of the path's start less that of the reactants apart. It's negative where the gas binds. In that state Ge11–P145 formed already, though none of the step's bonds has parted. Only places near the reacting sites were searched.", "eV": {"r²SCAN+rVV10": -1.07, "HSE06-D3(BJ)": -1.18, "rev-vdW-DF2": -0.85, "RPBE": -0.38}, "agreement": "The slab's 3 methods with dispersion agree on the sign, and span 0.33 eV, or 31% of r²SCAN+rVV10's value. RPBE, without dispersion, has the same sign as r²SCAN+rVV10.", "zero_point_term_to_add_eV": {"r²SCAN+rVV10": 0.08}}, {"quantity": "reaction energy", "definition": "The energy of the path's end less that of the reactants apart. It's negative where the step releases energy. The product is the minimum in which this path ends, and may not be the lowest.", "eV": {"r²SCAN+rVV10": -1.55, "HSE06-D3(BJ)": -1.6, "rev-vdW-DF2": -1.19, "RPBE": -0.78}, "agreement": "The slab's 3 methods with dispersion agree on the sign, and span 0.41 eV, or 26% of r²SCAN+rVV10's value. RPBE, without dispersion, has the same sign as r²SCAN+rVV10.", "zero_point_term_to_add_eV": {"r²SCAN+rVV10": 0.04}}], "rate_constants": {"about": "log₁₀ of rates in s⁻¹ over one saddle at one site, by harmonic transition-state theory. Each takes its method's energies, and r²SCAN+rVV10's quantum vibrations of the atoms that the zero-point terms cover, with those under 50 cm⁻¹ raised to that. The spread is that of the methods with dispersion. It isn't the whole error, since tunnelling, other paths, anharmonic motion and the other atoms' entropy are left out. None is given where a barrier is too low for the theory, or from a molecule that the method binds by under 3kT. They haven't been checked against measurements, and aren't rates of growth or etching.", "tables": [{"of": "From the gas over the saddle. It's for a free site and an ideal gas at 1 Torr, and holds while adsorbed molecules mostly desorb again. None is given where they would mostly fill the site.", "rates": [{"celsius": 400, "log10_per_second": {"r²SCAN+rVV10": 2.9, "HSE06-D3(BJ)": 2.7, "rev-vdW-DF2": 1.1, "RPBE": -2.2}, "spread_in_decades": 1.8}, {"celsius": 600, "log10_per_second": {"r²SCAN+rVV10": 2.8, "HSE06-D3(BJ)": 2.7, "rev-vdW-DF2": 1.4, "RPBE": -1.1}, "spread_in_decades": 1.4}, {"celsius": 800, "log10_per_second": {"r²SCAN+rVV10": 2.8, "HSE06-D3(BJ)": 2.7, "rev-vdW-DF2": 1.6, "RPBE": -0.4}, "spread_in_decades": 1.2}, {"celsius": 1000, "log10_per_second": {"r²SCAN+rVV10": 2.8, "HSE06-D3(BJ)": 2.7, "rev-vdW-DF2": 1.9, "RPBE": 0.1}, "spread_in_decades": 0.9}]}, {"of": "From the path's start over the saddle. The molecule can desorb instead, so this doesn't rank gases by how readily they react.", "rates": [{"celsius": 400, "log10_per_second": {"r²SCAN+rVV10": 5.8, "HSE06-D3(BJ)": 4.8, "rev-vdW-DF2": 5.6, "RPBE": 5.8}, "spread_in_decades": 1.0}, {"celsius": 600, "log10_per_second": {"r²SCAN+rVV10": 7.3, "HSE06-D3(BJ)": 6.5, "rev-vdW-DF2": 7.2, "RPBE": 7.3}, "spread_in_decades": 0.8}, {"celsius": 800, "log10_per_second": {"r²SCAN+rVV10": 8.2, "HSE06-D3(BJ)": 7.6, "rev-vdW-DF2": 8.2, "RPBE": 8.3}, "spread_in_decades": 0.6}, {"celsius": 1000, "log10_per_second": {"r²SCAN+rVV10": 8.9, "HSE06-D3(BJ)": 8.4, "rev-vdW-DF2": 8.8, "RPBE": null}, "spread_in_decades": 0.5}]}, {"of": "Backwards from the path's end over the saddle.", "rates": [{"celsius": 400, "log10_per_second": {"r²SCAN+rVV10": 2.4, "HSE06-D3(BJ)": 1.8, "rev-vdW-DF2": 3.3, "RPBE": 3.1}, "spread_in_decades": 1.5}, {"celsius": 600, "log10_per_second": {"r²SCAN+rVV10": 4.8, "HSE06-D3(BJ)": 4.3, "rev-vdW-DF2": 5.5, "RPBE": 5.3}, "spread_in_decades": 1.2}, {"celsius": 800, "log10_per_second": {"r²SCAN+rVV10": 6.3, "HSE06-D3(BJ)": 5.9, "rev-vdW-DF2": 6.9, "RPBE": 6.7}, "spread_in_decades": 1.0}, {"celsius": 1000, "log10_per_second": {"r²SCAN+rVV10": 7.3, "HSE06-D3(BJ)": 7.0, "rev-vdW-DF2": 7.8, "RPBE": 7.7}, "spread_in_decades": 0.8}]}]}, "states": {"about": "All of these are r²SCAN+rVV10's, unless a key names another method. An atom's number is its place in the cell, and a bonded neighbour is any atom within about 1.3 times the sum of the covalent radii, which at a saddle can be a mere contact. Energies count from the surface before the step, with any arriving gas far away. An imaginary wavenumber is from DFT's curvature along a direction that the optimiser's model gave, so its size is a lower limit. Stiff vibrations are the harmonic ones above 1300 cm⁻¹, of the atoms around the reacting bonds alone. Bader's charges are left out where their basins were doubtful, and on a slab with covalent bonds between like atoms, where their signs can mislead. Löwdin's are on another scale, and are too positive by the electrons that their orbitals miss, as their mean shows. A slab's gap and edges are those of the whole thin slab at its k-points, surface states and underside included, so they aren't the material's own. Those points omit Γ, so they can overstate even the slab's gap, and serve only to compare states. Where a molecule has no bound empty level, its LUMO is a state of its box. The dipole is the whole cell's, and is positive where its positive end is on top.", "in_order": [{"state": "the surface before the step", "is": "a minimum", "bonded_neighbours_Å": {"Ge11": "Ge27 2.40, Ge23 2.40, Ge12 2.52", "Ge12": "Ge24 2.50, Ge28 2.50, Ge11 2.52"}, "loewdin_charges_e": {"Ge11": 0.23, "Ge12": -0.08, "mean of all atoms": 0.04}, "gap_eV": {"r²SCAN+rVV10": 0.76, "HSE06-D3(BJ)": 1.14}, "band_edges_from_the_vacuum_eV": {"r²SCAN+rVV10": {"highest_filled": -5.04, "lowest_empty": -4.28}, "HSE06-D3(BJ)": {"highest_filled": -5.16, "lowest_empty": -4.02}}, "dipole_e_Å": 0.0}, {"state": "the arriving gas", "is": "a molecule of PH₃", "lengths_Å": {"P145–H146": 1.42}, "stiff_vibrations_per_cm": [2395, 2403, 2405], "bonded_neighbours_Å": {"P145": "H146 1.42, H147 1.42, H148 1.42", "H146": "P145 1.42"}, "loewdin_charges_e": {"P145": 0.06, "H146": 0.04, "mean of all atoms": 0.05}, "homo_lumo_gap_eV": {"r²SCAN+rVV10": 6.77, "HSE06-D3(BJ)": 6.92}}, {"state": "the path's start", "is": "a minimum", "energy_eV": -1.07, "lengths_Å": {"P145–Ge11": 2.38, "H146–Ge12": 4.31, "P145–H146": 1.41}, "stiff_vibrations_per_cm": [2338, 2452, 2467], "bonded_neighbours_Å": {"Ge11": "P145 2.38, Ge27 2.43, Ge23 2.43, Ge12 2.57", "Ge12": "Ge24 2.50, Ge28 2.50, Ge11 2.57", "P145": "H148 1.41, H146 1.41, H147 1.42, Ge11 2.38", "H146": "P145 1.41"}, "loewdin_charges_e": {"Ge11": 0.04, "Ge12": -0.12, "P145": 0.45, "H146": 0.07, "mean of all atoms": 0.04}, "gap_eV": {"r²SCAN+rVV10": 0.77, "HSE06-D3(BJ)": 1.15}, "dipole_e_Å": 0.44}, {"state": "the saddle", "is": "a saddle", "energy_eV": -0.11, "lengths_Å": {"P145–Ge11": 2.35, "H146–Ge12": 1.92, "P145–H146": 1.66}, "angles_deg": {"H146–P145–Ge11": 85, "P145–H146–Ge12": 119}, "imaginary_wavenumber_per_cm": 903, "stiff_vibrations_per_cm": [2310, 2437], "bonded_neighbours_Å": {"Ge11": "P145 2.35, Ge23 2.41, Ge27 2.41, Ge12 2.52", "Ge12": "H146 1.92, Ge28 2.45, Ge24 2.45, Ge11 2.52", "P145": "H148 1.41, H147 1.43, H146 1.66, Ge11 2.35", "H146": "P145 1.66, Ge12 1.92"}, "loewdin_charges_e": {"Ge11": 0.04, "Ge12": -0.09, "P145": 0.23, "H146": 0.06, "mean of all atoms": 0.04}, "gap_eV": {"r²SCAN+rVV10": 0.8, "HSE06-D3(BJ)": 1.18}, "dipole_e_Å": 0.27}, {"state": "the path's end", "is": "a minimum", "energy_eV": -1.55, "lengths_Å": {"P145–Ge11": 2.34, "H146–Ge12": 1.54, "P145–H146": 3.94}, "stiff_vibrations_per_cm": [2063, 2336, 2356], "bonded_neighbours_Å": {"Ge11": "P145 2.34, Ge23 2.43, Ge27 2.43, Ge12 2.48", "Ge12": "H146 1.54, Ge28 2.42, Ge24 2.42, Ge11 2.48", "P145": "H148 1.42, H147 1.43, Ge11 2.34", "H146": "Ge12 1.54"}, "loewdin_charges_e": {"Ge11": 0.1, "Ge12": 0.11, "P145": 0.01, "H146": -0.01, "mean of all atoms": 0.04}, "gap_eV": {"r²SCAN+rVV10": 0.79, "HSE06-D3(BJ)": 1.17}, "dipole_e_Å": -0.03}]}, "structures": {"about": "Positions in Å of the reacting groups and the atoms that hold them, with the vacuum along +z. The slab is periodic in its plane, so two bonded atoms may be printed a cell apart. The minima and saddles are r²SCAN+rVV10's.", "the path's start": "Ge11 8.52 7.69 14.88; Ge12 11.00 7.69 15.56; Ge23 7.77 5.64 13.80; Ge24 11.45 5.92 13.85; Ge27 7.76 9.74 13.81; Ge28 11.45 9.46 13.85; P145 7.27 7.64 16.91; H146 7.47 6.51 17.72; H147 5.86 7.65 16.77; H148 7.47 8.68 17.83", "the saddle": "Ge11 8.37 7.68 14.89; Ge12 10.85 7.69 15.29; Ge23 7.75 5.61 13.82; Ge24 11.47 5.84 13.81; Ge27 7.75 9.76 13.84; Ge28 11.49 9.54 13.83; P145 8.45 7.57 17.24; H146 10.08 7.37 17.02; H147 7.36 7.11 18.02; H148 8.49 8.92 17.63", "the path's end": "Ge11 8.28 7.68 15.08; Ge12 10.76 7.69 15.12; Ge23 7.77 5.67 13.83; Ge24 11.46 5.79 13.79; Ge27 7.76 9.70 13.83; Ge28 11.46 9.58 13.79; P145 7.53 7.53 17.29; H146 11.39 7.69 16.52; H147 6.16 7.57 16.91; H148 7.59 8.94 17.50"}, "run_times": ["relaxations with the learned potential PET-MAD and D3(BJ) (144 atoms): 44 s on 8 vCPUs (AMD EPYC).", "r²SCAN+rVV10 relaxation in our DFT code, with the learned potential PET-MAD choosing the steps, 3 runs (144 to 148 atoms): 75 to 133 s each on 16 vCPUs (AMD EPYC).", "r²SCAN+rVV10 single point in our DFT code, with a search for lower electronic states, 6 runs (144 to 148 atoms): 101 to 193 s each on 16 vCPUs (AMD EPYC).", "search for the step's paths with the learned potential PET-MAD and D3(BJ), 2 runs (148 to 162 atoms): 1,537 to 4,488 s each on 16 vCPUs (AMD EPYC, Intel Xeon).", "r²SCAN+rVV10 relaxation of a molecule in our DFT code, with the learned potential PET-MAD choosing the steps, 2 runs (4 atoms): 12 to 22 s each on 8 vCPUs (AMD EPYC).", "r²SCAN+rVV10 single point of a molecule in our DFT code, with a search for lower electronic states (4 atoms): 16 s on 8 vCPUs (AMD EPYC).", "r²SCAN+rVV10 search for saddles and their ends in our DFT code, with the learned potential PET-MAD choosing the steps (148 atoms): 1,382 s on 16 vCPUs (AMD EPYC).", "rev-vdW-DF2 single point of a molecule in our DFT code, with a search for lower electronic states (4 atoms): 9 s on 8 vCPUs (AMD EPYC).", "RPBE single point of a molecule in our DFT code, with a search for lower electronic states (4 atoms): 6 s on 8 vCPUs (AMD EPYC).", "HSE06-D3(BJ) single point of a molecule in our DFT code, with a search for lower electronic states (4 atoms): 10 s on 8 vCPUs (AMD EPYC).", "rev-vdW-DF2 single point in our DFT code, with a search for lower electronic states (144 atoms): 106 s on 16 vCPUs (AMD EPYC).", "RPBE single point in our DFT code, with a search for lower electronic states (144 atoms): 104 s on 16 vCPUs (AMD EPYC).", "HSE06-D3(BJ) single point in our DFT code, with a search for lower electronic states (144 atoms): 28 s on one H200.", "rev-vdW-DF2 single points on 3 structures in our DFT code, with a search for lower electronic states (148 atoms): 340 s on 16 vCPUs (AMD EPYC).", "RPBE single points on 3 structures in our DFT code, with a search for lower electronic states (148 atoms): 277 s on 16 vCPUs (AMD EPYC).", "HSE06-D3(BJ) single points on 3 structures in our DFT code, with a search for lower electronic states (148 atoms): 89 s on one H200.", "r²SCAN+rVV10 force constants by finite differences in our DFT code, 4 runs (144 to 148 atoms): 527 to 1,313 s each on 16 vCPUs (AMD EPYC).", "r²SCAN+rVV10 force constants by finite differences in our DFT code (4 atoms): 36 s on 8 vCPUs (AMD EPYC)."]}